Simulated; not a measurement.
{"formula": "CdSnSbP", "space_group": "I2_12_12_1", "property": "phonon spectrum", "method": {"name": "harmonic phonons by finite displacements in r²SCAN+rVV10", "program": "The DFT code for the forces and phonopy 4.13 for the dynamical matrices, with our own scripts for the force constants, their interpolation and the sums", "known_error": "In our tests on crystals that r²SCAN makes metals without moments, the entropy at 298 K was typically 2% from the measured one and at worst 13% too low (13 crystals), the highest optical frequency at Γ, without any longitudinal shift, typically 4% and at worst 14% (14), and the zone's boundary wasn't tested. Those tests had phonopy's usual interpolation, and not this one, which hasn't been tested against measurement. It's least sure for the softest sound waves, which it can make too stiff or too soft, and so for the displacements, above all in layers, chains or molecules."}, "notes": ["The force constants are from frozen waves at 5 distinct wavevectors, on a superlattice that is at least 12 Å across.", "The electrons are smeared by 0.15 eV, which weakens any anomaly that comes from the Fermi surface.", "The sums over the modes are given whether or not the crystal survives to each temperature, and leave out anharmonicity, thermal expansion and the electrons' part.", "The k-points can move a metal's low modes far: in our tests a denser mesh raised one by half in one metal, and made a large imaginary one real in another.", "An instability that the Fermi surface causes between the calculated wavevectors could be missed, as could a weak one to a uniform strain.", "The Debye temperature is that of a Debye spectrum with the same mean frequency, and can lie far from the usual one, which rests on the sound waves.", "Wavevectors q are in the reciprocal axes of the conventional cell.", "The values leave out spin–orbit coupling."], "caution": "Some of these results are doubtful; see the notes after them.", "structure": {"cell": {"a": 6.127, "b": 6.263, "c": 12.296}, "sites": [["Cd", "4c", 0, 0.25, 0.1033], ["Sn", "4c", 0, 0.25, 0.6174], ["Sb", "4a", 0.2354, 0, 0.25], ["P", "4b", 0.25, 0.516, 0]], "relaxed_in": "r²SCAN+rVV10", "starting_structure": "a calculated one from the Open Quantum Materials Database"}, "values": {"has_imaginary_modes": false, "highest_frequency_cm-1": 314, "optical_frequencies_at_gamma_cm-1": [42, 43, 57, 63, 67, 79, 126, 135, 148, 160, 163, 170, 172, 191, 197, 258, 263, 287, 298, 300, 309], "frequencies_at_zone_boundary_cm-1": {"q = (1/2, 1/2, 0)": [33, 35, 39, 39, 41, 51, 65, 68, 115, 115, 134, 135, 163, 164, 173, 174, 195, 196, 262, 265, 291, 293, 305, 310], "q = (0, 0, 1)": [33, 37, 42, 45, 46, 51, 51, 57, 91, 105, 136, 152, 161, 167, 167, 190, 194, 197, 258, 269, 293, 293, 302, 313], "q = (1/2, 0, 1/2)": [39, 42, 46, 54, 60, 61, 70, 72, 100, 102, 128, 130, 157, 165, 167, 174, 195, 197, 257, 260, 293, 299, 309, 314], "q = (0, 1/2, 1/2)": [42, 43, 49, 50, 55, 64, 66, 74, 102, 103, 126, 129, 162, 163, 166, 177, 196, 197, 242, 278, 297, 299, 301, 314]}, "dispersion_cm-1": {"(ζ, 0, 0)": {"ζ = 0": [0, 0, 0, 42, 43, 57, 63, 67, 79, 126, 135, 148, 160, 163, 170, 172, 191, 197, 258, 263, 287, 298, 300, 309], "ζ = 1/4*": [25, 29, 40, 48, 53, 57, 64, 68, 81, 125, 128, 143, 158, 164, 167, 173, 193, 197, 258, 261, 291, 296, 306, 310], "ζ = 1/2*": [39, 43, 44, 51, 59, 67, 68, 71, 97, 110, 119, 138, 157, 165, 165, 175, 195, 197, 259, 259, 295, 297, 311, 312], "ζ = 3/4*": [40, 43, 44, 46, 54, 56, 60, 62, 95, 109, 126, 146, 160, 165, 165, 184, 196, 197, 258, 265, 294, 295, 307, 313], "ζ = 1": [33, 37, 42, 45, 46, 51, 51, 57, 91, 105, 136, 152, 161, 167, 167, 190, 194, 197, 258, 269, 293, 293, 302, 313]}, "(0, ζ, 0)": {"ζ = 0": [0, 0, 0, 42, 43, 57, 63, 67, 79, 126, 135, 148, 160, 163, 170, 172, 191, 197, 258, 263, 287, 298, 300, 309], "ζ = 1/4*": [26, 29, 43, 48, 51, 54, 65, 68, 79, 126, 129, 141, 161, 163, 168, 173, 192, 198, 248, 273, 292, 298, 299, 311], "ζ = 1/2*": [40, 45, 45, 47, 60, 62, 69, 72, 96, 114, 119, 132, 161, 164, 165, 178, 194, 199, 242, 279, 297, 299, 299, 314], "ζ = 3/4*": [38, 44, 46, 48, 51, 55, 58, 61, 96, 109, 132, 136, 161, 165, 168, 185, 194, 198, 249, 276, 294, 298, 301, 313], "ζ = 1": [33, 37, 42, 45, 46, 51, 51, 57, 91, 105, 136, 152, 161, 167, 167, 190, 194, 197, 258, 269, 293, 293, 302, 313]}, "(0, 0, ζ)": {"ζ = 0": [0, 0, 0, 42, 43, 57, 63, 67, 79, 126, 135, 148, 160, 163, 170, 172, 191, 197, 258, 263, 287, 298, 300, 309], "ζ = 1/4*": [13, 14, 26, 42, 44, 56, 61, 64, 76, 128, 138, 144, 161, 163, 166, 178, 191, 197, 258, 264, 288, 297, 301, 309], "ζ = 1/2*": [25, 25, 44, 45, 47, 55, 57, 58, 67, 132, 133, 144, 162, 163, 165, 184, 193, 197, 258, 266, 290, 296, 301, 311], "ζ = 3/4*": [32, 33, 44, 46, 46, 52, 52, 60, 75, 118, 135, 150, 161, 166, 166, 188, 194, 197, 258, 268, 293, 294, 302, 312], "ζ = 1": [33, 37, 42, 45, 46, 51, 51, 57, 91, 105, 136, 152, 161, 167, 167, 190, 194, 197, 258, 269, 293, 293, 302, 313]}}, "density_of_states": {"bin_width_cm-1": 20, "percent_of_modes": [0, 7, 18, 9, 2, 4, 10, 2, 15, 9, 0, 0, 4, 4, 8, 8]}, "mean_frequency_cm-1": 153, "mean_frequency_by_element_cm-1": {"Cd": 96, "Sn": 128, "Sb": 124, "P": 263}, "debye_temperature_of_the_mean_frequency_K": 293, "widest_gap_cm-1": 43, "branch_groups": [{"branches": 18, "range_cm-1": [0, 199], "kinetic_energy_percent": {"Sb": 33, "Cd": 32, "Sn": 31}}, {"branches": 2, "range_cm-1": [242, 279], "kinetic_energy_percent": {"P": 88}}, {"branches": 4, "range_cm-1": [287, 314], "kinetic_energy_percent": {"P": 88, "Sn": 10}}], "zero_point_energy_meV_per_atom": 28.4, "vibrational_free_energy_meV_per_atom": {"50 K": 27, "100 K": 21, "200 K": -4, "298 K": -39, "600 K": -190, "1000 K": -451}, "vibrational_entropy_J_per_K_mol_atoms": {"50 K": 7.2, "100 K": 16.3, "200 K": 29.9, "298 K": 39.1, "600 K": 55.9, "1000 K": 68.6}, "isochoric_heat_capacity_J_per_K_mol_atoms": {"50 K": 9.8, "100 K": 16.7, "200 K": 22.0, "298 K": 23.5, "600 K": 24.6, "1000 K": 24.8}, "isochoric_specific_heat_at_298_K_J_per_g_K": 0.245, "mean_on_site_force_constant_N_per_m": {"Cd": 84, "Sn": 154, "Sb": 137, "P": 136}, "rms_displacement_along_one_axis_at_298_K_Å": {"Cd": 0.137, "Sn": 0.11, "Sb": 0.114, "P": 0.111}, "rms_displacement_along_one_axis_at_0_K_Å": {"Cd": 0.047, "Sn": 0.04, "Sb": 0.041, "P": 0.052}, "rms_displacement_by_axis_at_298_K_Å": {"Cd": {"a": 0.139, "b": 0.133, "c": 0.139}, "Sn": {"a": 0.114, "b": 0.11, "c": 0.106}, "Sb": {"a": 0.116, "b": 0.117, "c": 0.11}, "P": {"a": 0.11, "b": 0.108, "c": 0.117}}}, "ground_state": {"method": "r²SCAN+rVV10", "program": "dft", "energy_above_hull_meV_per_atom": 44, "magnetic_order": "none"}, "notes_on_the_results": {"notes": ["For the interpolation, each force constant is shared among its pair's periodic images, with weights that fall as the seventh power of their distance, and the shares are then adjusted to meet Born and Huang's conditions of rotational invariance and zero stress. That leaves the modes at the superlattice's own wavevectors as they were calculated.", "The zone's boundary is listed only where a wave doubles the cell. The softest mode there has 46% of its kinetic energy on Sb, 35% on Cd and 17% on Sn. Cd moves furthest.", "It's calculated as a metal, without LO–TO splitting, so if the real crystal has a gap, the top of each band of modes may be too low.", "The dispersion's lines are in the reciprocal axes of the conventional cell, and run from Γ up to the wave that doubles the primitive cell. A point with * is interpolated, which is least sure for the lowest branches, and can make a real mode imaginary, or an imaginary one real.", "The remaining notes are on the crystal's structure and ground state.", "In r²SCAN+rVV10, a gap as narrow as this crystal's is often half the real one, or less."]}, "run_times": {"this_property": ["r²SCAN+rVV10 single point, 59 runs: from 15 s (8 atoms, 384 k-points) to 77 s (16 atoms, 192 k-points) on 16 vCPUs (AMD EPYC), summing to 42 min.", "phonopy, phonon spectrum and thermal properties from given force constants (8 atoms): 2 s on 4 vCPUs (AMD EPYC).", "phonopy, phonon spectrum and thermal properties from given force constants (8 atoms): 2 s on 1 vCPU (Intel Xeon).", "phonopy, phonon density of states from given force constants (8 atoms): 1 s on 1 vCPU (Intel Xeon).", "phonopy, phonon dispersion from given force constants (8 atoms): 1 s on 1 vCPU (Intel Xeon).", "Together these used 11 vCPU-hours."]}}